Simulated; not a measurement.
{"formula": "MnTi(SO4)3", "space_group": "R3c", "property": "band gap", "method": {"name": "HSE06, without phonons or spin–orbit coupling", "program": "dft", "known_error": "In our tests on 44 magnetic insulators of 3d metals, HSE06 missed the measured gap, mostly an edge of absorption, by 0.7 eV on average, and was usually too wide."}, "notes": ["Excitations within a partly filled d shell can absorb light far below this gap.", "Coordinates of k are in the reciprocal axes of the conventional cell.", "The remaining notes are on the crystal's structure and ground state.", "r²SCAN+U can choose the wrong magnetic order, or give one to a crystal that really has none."], "values": {"band_gap_eV": 2.87, "gap_type": "direct", "valence_top_at": "zone-boundary point k = (0, 0.5, 1)", "conduction_bottom_at": "zone-boundary point k = (0, 0.5, 1)", "least_direct_gap_eV": 2.87, "sizes_of_the_largest_moments_within_atomic_spheres_μB": {"Mn": 4.28}}, "structure": {"cell": {"a": 8.246, "c": 23.972}, "sites": [["Mn", "6a", 0, 0, 0.0097], ["Ti", "6a", 0, 0, 0.2057], ["S", "18b", 0.054, 0.3718, 0.2761], ["O", "18b", 0.039, 0.2352, 0.9616], ["O", "18b", 0.0778, 0.229, 0.5675], ["O", "18b", 0.0808, 0.2175, 0.2531], ["O", "18b", 0.1873, 0.446, 0.3249]], "relaxed_in": "r²SCAN+U (U = 1.7 eV on Mn and 1.4 eV on Ti)", "starting_structure": "a guess, made by putting other elements into another crystal's structure, and relaxing or resizing it with learned potentials"}, "ground_state": {"method": "r²SCAN+U", "program": "dft", "energy_above_hull_meV_per_atom": 0, "band_gap_eV": 1.91, "magnetic_order": "antiferromagnetic"}, "notes_on_the_results": {"notes": ["The valence bands are as high at a point near k = (0.27, 0.33, 0.93), to within 0.01 eV."]}, "run_times": {"this_property": ["HSE06 single point with band energies (34 atoms, 16 k-points, bands at 3 k-points, spin-polarised): 2.1 min on 16 vCPUs (AMD EPYC)."]}}